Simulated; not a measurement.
{"formula": "CdGa2SnAs4", "space_group": "I-42m", "property": "infrared spectrum", "method": {"name": "r²SCAN+rVV10, from the harmonic vibrations at Γ and the Born charges, with the response to a field in r²SCAN", "program": "dft", "known_error": "In our tests of r²SCAN on 200 measured infrared and Raman lines of 41 crystals, half of the frequencies were within 1.6% and nine in ten within 7%, soft ones worst, but no intensity was compared with a measurement."}, "notes": ["By symmetry, the optical modes are 2A1 + 2B1, seen in Raman spectra alone; 4B2 + 6E, seen in both Raman and infrared spectra; and A2, seen in neither.", "Only a few kinds of bond are examined in naming a mode's motion, so it may also stretch others.", "The lines are at their harmonic, transverse frequencies. Stability away from Γ wasn't calculated. Intensities are areas, averaged over directions and for a mole of the formula as it's written. A relative one has the largest as 100, and is null where symmetry forbids the line. Brackets give the direction of the field that is absorbed. Only the main shares of the kinetic energy are given.", "The remaining notes are on the crystal's structure and ground state.", "The ground state's two gaps alone don't show whether spin–orbit coupling has inverted the bands.", "With spin–orbit coupling a gap in r²SCAN+rVV10 is usually too narrow, unless the bands are inverted, so it needn't be nearer the real one than the gap without."], "caution": "Some of these results are doubtful; see the notes after them.", "values": {"infrared_active_lines": 10, "strongest_line_cm-1": null}, "structure": {"cell": {"a": 5.852, "c": 11.732}, "sites": [["Cd", "2a", 0, 0, 0], ["Ga", "4d", 0, 0.5, 0.25], ["Sn", "2b", 0, 0, 0.5], ["As", "8i", 0.2502, 0.2502, 0.1346]], "relaxed_in": "r²SCAN+rVV10", "starting_structure": "a calculated one from the Alexandria database"}, "ground_state": {"method": "r²SCAN+rVV10", "program": "dft", "energy_above_hull_meV_per_atom": 24, "magnetic_order": "none"}, "notes_on_the_results": {"notes": ["In r²SCAN+rVV10 the least direct gap is only 0.27 eV, under our limit of 0.3 eV, below which the response to a field may not be converged. So the spectrum's numbers are only as calculated, and none but the number of lines counts as a value.", "The Born charges, as means over directions and each element's atoms, are 2.03 for Cd, 2.32 for Ga, 2.35 for Sn and −2.25 for As.", "The highest longitudinal wave lies at 261 cm⁻¹.", "Spin–orbit coupling may invert the bands, and these values, which leave it out, could then be far off.", "The remaining notes are on the crystal's structure and ground state.", "In r²SCAN+rVV10, a gap as narrow as this crystal's is often half the real one, or less."]}, "run_times": {"this_property": ["r²SCAN+rVV10 finite-difference Γ-point phonons with their ground state (8 atoms, 200 k-points): 88 s on 16 vCPUs (AMD EPYC).", "r²SCAN DFPT permittivity and Born charges with their ground state (8 atoms, 200 k-points, further k-points of its own for the field's response): 64 s on 16 vCPUs (AMD EPYC).", "Together these used 41 vCPU-minutes."]}}